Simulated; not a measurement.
{"formula": "KLiV2O6", "space_group": "C2/c", "property": "electric field gradients and quadrupole couplings", "method": {"name": "r²SCAN", "program": "dft", "known_error": "In our tests on 74 crystals, 83 quadrupole couplings of various elements lay typically 10% from the measured ones, and within 25% four times in five, though small ones can be far off."}, "notes": ["The gradients are for atoms at rest. Vzz is the tensor's principal value of largest size. A coupling is the size of eQVzz/h, for the isotope's tabulated quadrupole moment Q (Stone, IAEA, INDC(NDS)-0833, 2021). A site's number counts its element's sites in the structure's order.", "The remaining notes are on the crystal's structure and ground state.", "In a chromate or an alkali metal's vanadate, the gap in r²SCAN can be too wide, as four were by 15 to 23% in our tests."], "structure": {"cell": {"a": 10.039, "b": 11.16, "c": 5.823, "beta": 110.45}, "sites": [["K", "4e", 0, 0.1096, 0.25], ["Li", "4e", 0, 0.7795, 0.25], ["V", "8f", 0.183, 0.4199, 0.1745], ["O", "8f", 0.0993, 0.2947, 0.0654], ["O", "8f", 0.1432, 0.1035, 0.7295], ["O", "8f", 0.1438, 0.4702, 0.4382]], "relaxed_in": "r²SCAN", "starting_structure": "a calculated one from the Alexandria database"}, "values": {"sites": {"K": {"Vzz_1e21_V_per_m2": 2.22, "asymmetry": 0.23, "isotope": "39K", "quadrupole_coupling_size_MHz": 3.23, "highest_NQR_line_MHz": 1.63}, "Li": {"Vzz_1e21_V_per_m2": -0.101, "asymmetry": 0.35, "isotope": "7Li", "quadrupole_coupling_size_MHz": 0.098, "highest_NQR_line_MHz": 0.05}, "V": {"Vzz_1e21_V_per_m2": -3.57, "asymmetry": 0.14, "Vzz_axis": "at 23° to its shortest bond (to O)", "isotope": "51V", "quadrupole_coupling_size_MHz": 4.49, "highest_NQR_line_MHz": 0.961}, "O1": {"Vzz_1e21_V_per_m2": -2.64, "asymmetry": 0.12, "isotope": "17O", "quadrupole_coupling_size_MHz": 1.63, "highest_NQR_line_MHz": 0.489}, "O2": {"Vzz_1e21_V_per_m2": -3.01, "asymmetry": 0.21, "isotope": "17O", "quadrupole_coupling_size_MHz": 1.86, "highest_NQR_line_MHz": 0.554}, "O3": {"Vzz_1e21_V_per_m2": 4.15, "asymmetry": 0.72, "isotope": "17O", "quadrupole_coupling_size_MHz": 2.57, "highest_NQR_line_MHz": 0.712}}}, "ground_state": {"method": "r²SCAN", "program": "dft", "energy_above_hull_meV_per_atom": 19, "magnetic_order": "none"}, "notes_on_the_results": {"notes": ["Among the atoms of V, Vzz lies along 2 different directions.", "By Löwdin's projections, V's d orbitals hold 3.27 electrons, and dxy + dx²−y² − (dxz + dyz)/2 − dz² is −0.19, with z along the axis of Vzz. These counts move charge from anions to cations, so they compare only between sites with like neighbours, and to about 0.03 electron. A positive imbalance makes Vzz more positive, but uneven p orbitals, which aren't counted, often outweigh it."]}, "run_times": {"this_property": ["r²SCAN single point with electric field gradients (20 atoms, 120 k-points): 6 s on 16 vCPUs (AMD EPYC).", "r²SCAN single point (20 atoms, 120 k-points): 11 s on 16 vCPUs (Intel Xeon).", "Together these used 4.5 vCPU-minutes."]}}